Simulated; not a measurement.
{"formula": "Ca2Cr2O5", "space_group": "Ima2", "property": "magnetic ordering temperature, exchange couplings and magnons", "method": {"name": "r²SCAN linear response, with a classical Monte Carlo", "program": "The DFT code and UppASD 6.0.2"}, "notes": ["These values belong to the calculated collinear order, which may well not be the real one, and another order would have others.", "The spins are turned slightly, with all the electrons free to relax, and the energy is mapped on E = −Σ J e·e over pairs of unit vectors, so a positive J favours parallel spins.", "The response leaves out the U with which the crystal was relaxed.", "The model leaves out anisotropy, which can hold a collinear order against a small gain.", "The Curie–Weiss temperature is much rougher than an ordering temperature, and can have the wrong sign where couplings compete.", "A coupling's neighbours are the number of such pairs that an atom of its first site has, on average.", "With the same couplings, quantum spins S would have mean-field and Curie–Weiss temperatures (S + 1)/S times as large as these classical ones.", "An element's sites are numbered as they come in the structure.", "The remaining notes are on the crystal's structure and ground state.", "In our tests on oxides, the gap in r²SCAN with a U missed measured ones by 0.5 eV on average, and was about as often too wide as too narrow.", "r²SCAN+U can choose the wrong magnetic order, or give one to a crystal that really has none."], "caution": "Some of these results are doubtful; see the notes after them.", "structure": {"cell": {"a": 14.945, "b": 5.522, "c": 5.341}, "sites": [["Ca", "8c", 0.1039, 0.0213, 0], ["Cr", "4a", 0, 0, 0.4953], ["Cr", "4b", 0.25, 0.5663, 0.0489], ["O", "4b", 0.25, 0.6198, 0.4026], ["O", "8c", 0.013, 0.7483, 0.2466], ["O", "8c", 0.1357, 0.0576, 0.4855]], "relaxed_in": "r²SCAN+U (U = 1 eV on Cr)", "starting_structure": "a calculated one from the Materials Project"}, "values": {"neel_temperature_K": null, "mean_field_temperature_K": null, "curie_weiss_temperature_K": -105, "model_keeps_the_order": false, "magnon_bandwidth_meV": null, "mean_spins_with_what_they_induce_μB": {"Cr1": 2.95, "Cr2": 2.87}, "chief_couplings": [{"pair": "Cr2–Cr2", "distance_Å": 3.35, "neighbours": 2, "spins": "opposed", "J_meV": 7.9}, {"pair": "Cr2–Cr2", "distance_Å": 7.51, "neighbours": 2, "spins": "parallel", "J_meV": -2.4}, {"pair": "Cr1–Cr2", "distance_Å": 3.77, "neighbours": 2, "spins": "parallel", "J_meV": 13.1}, {"pair": "Cr1–Cr2", "distance_Å": 5.04, "neighbours": 2, "spins": "opposed", "J_meV": -1.0}, {"pair": "Cr1–Cr1", "distance_Å": 3.84, "neighbours": 4, "spins": "opposed", "J_meV": -27.6}]}, "measured": ["The measured magnetic order is antiferromagnetic, at 10 K, by neutron diffraction, on a powder (Arevalo-Lopez and Attfield, Dalton Transactions, 2015).", "The measured Néel temperature is 220 K, by neutron diffraction and magnetic susceptibility, on a powder (Arevalo-Lopez and Attfield, Dalton Transactions, 2015).", "A real order can be non-collinear, or repeat over a longer distance than any of the few arrangements that are calculated."], "ground_state": {"method": "r²SCAN+U", "program": "dft", "energy_above_hull_meV_per_atom": 157, "magnetic_order": "antiferromagnetic"}, "notes_on_the_results": {"notes": ["In this calculation it is an insulator.", "All of one atom's couplings add up to: Cr1 +135, Cr2 +6.76 meV. In such a sum each counts as positive where it favours this order. The model fades them out between 7 and 14 Å, and each sum is of the faded ones, though the chief couplings are given whole. In the model, parallel spins lie 48 meV per spin above this order, with the structure held.", "Cooled in UppASD, the model ends in a spiral or canted state, 1.3 meV per spin below this order. That gain is 3.5% of the cooled state's energy. In that state the Cr2–Cr2 pairs at 3.35 Å that are opposed in this order have a mean cosine of +0.18, and the Cr1–Cr2 pairs at 3.77 Å that are parallel in this order have a mean cosine of +0.68.", "In a classical Monte Carlo (UppASD) the cooled state orders at 241 K, against 437 K in mean field. Since that state isn't the collinear order that was calculated, neither of its temperatures is given as a value. Couplings from small turns may not hold so far from the calculated order, so they suggest only that turning some spins would lower it.", "The response is on a k-mesh of 72 points, with a smearing of 0.05 eV.", "For Cr, Mn, Fe and Ni, r²SCAN's couplings are usually too strong (judging by Alaei et al., arXiv:2504.15764). Classical spins order too low, which partly hides that in the temperature."]}, "run_times": {"this_property": ["r²SCAN single point (36 atoms, 32 k-points, spin-polarised, light settings): 17 s on 16 vCPUs (AMD EPYC).", "r²SCAN single point with exchange couplings (36 atoms, 72 k-points, spin-polarised): 39 min on 16 vCPUs (Intel Xeon).", "UppASD, classical Heisenberg Monte Carlo temperature scan with the model's ground state (8 spins and 852 couplings per cell, supercells of some thousands of spins): 4.6 min on 2 vCPUs (AMD EPYC).", "Together these used 11 vCPU-hours."]}}